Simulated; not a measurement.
{"material": "amorphous Y₀.₉B₀.₁O₁.₅ on 4H-SiC", "family": "amorphous insulators on GaN and silicon carbide", "design": {"channel": "4H-SiC", "host": "Y", "guest": "B", "share": 0.1, "nitrogen": 0}, "what": "one periodic stack of amorphous Y₀.₉B₀.₁O₁.₅ and 4H-SiC(0001), with two interfaces", "formula": "Y34B4C120H24O69Si120", "method": "Quenched from the melt with the learned potential PET-MAD, and partly relaxed in r²SCAN with the channel's inner planes held. The barriers use this stack's line-up, HSE06 edges for the channel, and dielectric-dependent PBE0 edges for the vibrating glass. The channel is two mirrored halves, whose backs are capped with hydrogen and face each other across a gap.", "check_against_measurements": {"summary": "Barriers for holes were compared with 18 photoemission values from three groups, mostly of simple oxides on GaN. A change of insulator within one group's values was 0.63 eV off, against 1.03 eV for predicting no change, but among the metal oxides alone it was hardly better than predicting no change. Barriers for electrons failed the same check (1.6 eV off, no better than no change), and oxynitrides, the interface's own dipole and the other properties are unchecked.", "properties": {"barrier for holes": {"bar": "missed, with an error in a change of 0.63 eV, where 0.5 was allowed and predicting no change gives 1.03", "least_change_taken_as_resolved": "0.65 eV"}}, "failed": {"barrier for electrons": "an error in a change of 1.63 eV, against a bar of 0.50 and 1.60 for predicting no change"}}, "known_limit": "Against 12 measured cases on GaN and SiC, ten of this method's conduction edges were within about 0.8 eV, as often high as low. MgO's was about 3 eV too low, and that of an oxide of Al and Ti 1.5 eV too high. So a change in the barrier for electrons between insulators was no better than predicting none.", "caveats": ["By our own rule, a cell is partly crystallised if its cations' strongest Bragg peak is over half a perfect crystal's. Glassy ones have 0.15 to 0.4 of it, and some lie between.", "The hybrid's gaps of these glasses can miss those of real films by about 2 eV either way. Silica's is 9.9 eV against a measured 8.9 (Afanas'ev and Stesmans, 2000), and MgO's barriers on GaN are 2.3 eV for holes and 0.1 for electrons, against a measured 1.2 and 2.8 (Supardan and colleagues, 2019)."], "quench_ps": 13.8, "partly_crystallised": false, "strongest_bragg_peak_of_the_cations": 0.413, "barriers_ev": {"electrons": 0.698, "holes": 2.111}, "r2scan_gap_at_one_k_point_ev": 2.966, "largest_force_left_ev_angstrom": 0.033, "structure_from_learned_potential": {"lattice_angstrom": [[9.228, 5.328, 0.0], [-9.228, 5.328, 0.0], [0.0, 0.0, 45.042]], "sites_fractional": [["Si", 0.0069, 0.5042, 0.6101], ["Si", 0.1738, 0.8416, 0.6081], ["Si", 0.0044, 0.0007, 0.6084], ["Si", 0.1692, 0.3359, 0.6075], ["Si", 0.3384, 0.6729, 0.609], ["Si", 0.334, 0.1675, 0.6053], ["Si", 0.5014, 0.5052, 0.6089], ["Si", 0.6705, 0.8409, 0.6078], ["Si", 0.4959, 0.0044, 0.6069], ["Si", 0.6669, 0.3364, 0.6109], ["Si", 0.8358, 0.6701, 0.6099], ["Si", 0.8366, 0.1684, 0.6104], ["C", 0.1703, 0.6719, 0.5954], ["C", 0.3338, 0.0027, 0.592], ["C", 0.1681, 0.1689, 0.5937], ["C", 0.3356, 0.5043, 0.5945], ["C", 0.5026, 0.8396, 0.5944], ["C", 0.5024, 0.3376, 0.595], ["C", 0.6692, 0.6709, 0.5951], ["C", 0.8386, 0.0049, 0.5947], ["C", 0.6688, 0.1697, 0.5962], ["C", 0.8359, 0.5019, 0.5965], ["C", 0.003, 0.8337, 0.5949], ["C", 0.0007, 0.3352, 0.5951], ["Si", 0.1669, 0.6674, 0.553], ["Si", 0.3331, 0.9998, 0.5512], ["Si", 0.1665, 0.1669, 0.5521], ["Si", 0.3338, 0.5008, 0.5526], ["Si", 0.5002, 0.8343, 0.5525], ["Si", 0.501, 0.3346, 0.5527], ["Si", 0.6672, 0.6672, 0.5529], ["Si", 0.8344, 0.0013, 0.5527], ["Si", 0.6675, 0.1675, 0.5532], ["Si", 0.8337, 0.5002, 0.5535], ["Si", 0.0002, 0.8329, 0.5527], ["Si", 0.9995, 0.3334, 0.5529], ["C", 0.1667, 0.5, 0.5387], ["C", 0.3333, 0.8333, 0.5387], ["C", 0.1667, 1.0, 0.5387], ["C", 0.3333, 0.3333, 0.5387], ["C", 0.5, 0.6667, 0.5387], ["C", 0.5, 0.1667, 0.5387], ["C", 0.6667, 0.5, 0.5387], ["C", 0.8333, 0.8333, 0.5387], ["C", 0.6667, 1.0, 0.5387], ["C", 0.8333, 0.3333, 0.5387], ["C", 0.0, 0.6667, 0.5387], ["C", 0.0, 0.1667, 0.5387], ["Si", 0.1667, 0.5, 0.4966], ["Si", 0.3333, 0.8333, 0.4966], ["Si", 0.1667, 1.0, 0.4966], ["Si", 0.3333, 0.3333, 0.4966], ["Si", 0.5, 0.6667, 0.4966], ["Si", 0.5, 0.1667, 0.4966], ["Si", 0.6667, 0.5, 0.4966], ["Si", 0.8333, 0.8333, 0.4966], ["Si", 0.6667, 1.0, 0.4966], ["Si", 0.8333, 0.3333, 0.4966], ["Si", 0.0, 0.6667, 0.4966], ["Si", 0.0, 0.1667, 0.4966], ["C", 0.1667, 0.6667, 0.4826], ["C", 0.3333, 0.0, 0.4826], ["C", 0.1667, 0.1667, 0.4826], ["C", 0.3333, 0.5, 0.4826], ["C", 0.5, 0.8333, 0.4826], ["C", 0.5, 0.3333, 0.4826], ["C", 0.6667, 0.6667, 0.4826], ["C", 0.8333, 0.0, 0.4826], ["C", 0.6667, 0.1667, 0.4826], ["C", 0.8333, 0.5, 0.4826], ["C", 0.0, 0.8333, 0.4826], ["C", 0.0, 0.3333, 0.4826], ["Si", 0.1667, 0.6667, 0.4407], ["Si", 0.3333, 0.0, 0.4407], ["Si", 0.1667, 0.1667, 0.4407], ["Si", 0.3333, 0.5, 0.4407], ["Si", 0.5, 0.8333, 0.4407], ["Si", 0.5, 0.3333, 0.4407], ["Si", 0.6667, 0.6667, 0.4407], ["Si", 0.8333, 0.0, 0.4407], ["Si", 0.6667, 0.1667, 0.4407], ["Si", 0.8333, 0.5, 0.4407], ["Si", 0.0, 0.8333, 0.4407], ["Si", 0.0, 0.3333, 0.4407], ["C", 1.0, 0.5, 0.4269], ["C", 0.1667, 0.8333, 0.4269], ["C", 0.0, 0.0, 0.4269], ["C", 0.1667, 0.3333, 0.4269], ["C", 0.3333, 0.6667, 0.4269], ["C", 0.3333, 0.1667, 0.4269], ["C", 0.5, 0.5, 0.4269], ["C", 0.6667, 0.8333, 0.4269], ["C", 0.5, 1.0, 0.4269], ["C", 0.6667, 0.3333, 0.4269], ["C", 0.8333, 0.6667, 0.4269], ["C", 0.8333, 0.1667, 0.4269], ["Si", 1.0, 0.5, 0.3848], ["Si", 0.1667, 0.8333, 0.3848], ["Si", 0.0, 0.0, 0.3848], ["Si", 0.1667, 0.3333, 0.3848], ["Si", 0.3333, 0.6667, 0.3848], ["Si", 0.3333, 0.1667, 0.3848], ["Si", 0.5, 0.5, 0.3848], ["Si", 0.6667, 0.8333, 0.3848], ["Si", 0.5, 1.0, 0.3848], ["Si", 0.6667, 0.3333, 0.3848], ["Si", 0.8333, 0.6667, 0.3848], ["Si", 0.8333, 0.1667, 0.3848], ["C", 0.1667, 0.6667, 0.3708], ["C", 0.3333, 0.0, 0.3708], ["C", 0.1667, 0.1667, 0.3708], ["C", 0.3333, 0.5, 0.3708], ["C", 0.5, 0.8333, 0.3708], ["C", 0.5, 0.3333, 0.3708], ["C", 0.6667, 0.6667, 0.3708], ["C", 0.8333, 0.0, 0.3708], ["C", 0.6667, 0.1667, 0.3708], ["C", 0.8333, 0.5, 0.3708], ["C", 0.0, 0.8333, 0.3708], ["C", 0.0, 0.3333, 0.3708], ["H", 0.1667, 0.6667, 0.3471], ["H", 0.3333, 0.0, 0.3471], ["H", 0.1667, 0.1667, 0.3471], ["H", 0.3333, 0.5, 0.3471], ["H", 0.5, 0.8333, 0.3471], ["H", 0.5, 0.3333, 0.3471], ["H", 0.6667, 0.6667, 0.3471], ["H", 0.8333, 0.0, 0.3471], ["H", 0.6667, 0.1667, 0.3471], ["H", 0.8333, 0.5, 0.3471], ["H", 0.0, 0.8333, 0.3471], ["H", 0.0, 0.3333, 0.3471], ["Si", 0.006, 0.5009, 0.9988], ["Si", 0.1646, 0.8265, 0.9989], ["Si", 0.9994, 0.9934, 0.9987], ["Si", 0.163, 0.3305, 0.9987], ["Si", 0.3393, 0.664, 0.0003], ["Si", 0.3371, 0.1613, 0.001], ["Si", 0.4965, 0.4944, 0.9997], ["Si", 0.669, 0.8368, 0.9994], ["Si", 0.4972, 0.0001, 0.0028], ["Si", 0.672, 0.3375, 0.0004], ["Si", 0.8284, 0.6588, 0.0022], ["Si", 0.8326, 0.1645, 0.9993], ["C", 0.1709, 0.6654, 0.0136], ["C", 0.3289, 0.9943, 0.0149], ["C", 0.1684, 0.1636, 0.0122], ["C", 0.3311, 0.4944, 0.014], ["C", 0.5026, 0.8351, 0.0142], ["C", 0.5014, 0.3302, 0.0138], ["C", 0.6636, 0.6655, 0.0137], ["C", 0.8364, 0.0, 0.0134], ["C", 0.6669, 0.1674, 0.0137], ["C", 0.8377, 0.4985, 0.0147], ["C", 0.998, 0.8275, 0.0134], ["C", 0.9986, 0.3313, 0.0135], ["Si", 0.1672, 0.6663, 0.0556], ["Si", 0.3319, 0.9986, 0.0565], ["Si", 0.1669, 0.1664, 0.0553], ["Si", 0.3324, 0.4987, 0.0557], ["Si", 0.5005, 0.8335, 0.0561], ["Si", 0.5001, 0.3329, 0.056], ["Si", 0.6659, 0.6668, 0.0558], ["Si", 0.8342, 0.0001, 0.0555], ["Si", 0.6673, 0.1674, 0.056], ["Si", 0.8345, 0.4996, 0.0563], ["Si", 0.9997, 0.8324, 0.0557], ["Si", 0.9999, 0.3333, 0.0555], ["C", 0.1667, 0.5, 0.0698], ["C", 0.3333, 0.8333, 0.0698], ["C", 0.1667, 1.0, 0.0698], ["C", 0.3333, 0.3333, 0.0698], ["C", 0.5, 0.6667, 0.0698], ["C", 0.5, 0.1667, 0.0698], ["C", 0.6667, 0.5, 0.0698], ["C", 0.8333, 0.8333, 0.0698], ["C", 0.6667, 1.0, 0.0698], ["C", 0.8333, 0.3333, 0.0698], ["C", 0.0, 0.6667, 0.0698], ["C", 0.0, 0.1667, 0.0698], ["Si", 0.1667, 0.5, 0.1118], ["Si", 0.3333, 0.8333, 0.1118], ["Si", 0.1667, 1.0, 0.1118], ["Si", 0.3333, 0.3333, 0.1118], ["Si", 0.5, 0.6667, 0.1118], ["Si", 0.5, 0.1667, 0.1118], ["Si", 0.6667, 0.5, 0.1118], ["Si", 0.8333, 0.8333, 0.1118], ["Si", 0.6667, 1.0, 0.1118], ["Si", 0.8333, 0.3333, 0.1118], ["Si", 0.0, 0.6667, 0.1118], ["Si", 0.0, 0.1667, 0.1118], ["C", 0.1667, 0.6667, 0.1258], ["C", 0.3333, 0.0, 0.1258], ["C", 0.1667, 0.1667, 0.1258], ["C", 0.3333, 0.5, 0.1258], ["C", 0.5, 0.8333, 0.1258], ["C", 0.5, 0.3333, 0.1258], ["C", 0.6667, 0.6667, 0.1258], ["C", 0.8333, 0.0, 0.1258], ["C", 0.6667, 0.1667, 0.1258], ["C", 0.8333, 0.5, 0.1258], ["C", 0.0, 0.8333, 0.1258], ["C", 0.0, 0.3333, 0.1258], ["Si", 0.1667, 0.6667, 0.1677], ["Si", 0.3333, 0.0, 0.1677], ["Si", 0.1667, 0.1667, 0.1677], ["Si", 0.3333, 0.5, 0.1677], ["Si", 0.5, 0.8333, 0.1677], ["Si", 0.5, 0.3333, 0.1677], ["Si", 0.6667, 0.6667, 0.1677], ["Si", 0.8333, 0.0, 0.1677], ["Si", 0.6667, 0.1667, 0.1677], ["Si", 0.8333, 0.5, 0.1677], ["Si", 0.0, 0.8333, 0.1677], ["Si", 0.0, 0.3333, 0.1677], ["C", 1.0, 0.5, 0.1816], ["C", 0.1667, 0.8333, 0.1816], ["C", 0.0, 0.0, 0.1816], ["C", 0.1667, 0.3333, 0.1816], ["C", 0.3333, 0.6667, 0.1816], ["C", 0.3333, 0.1667, 0.1816], ["C", 0.5, 0.5, 0.1816], ["C", 0.6667, 0.8333, 0.1816], ["C", 0.5, 1.0, 0.1816], ["C", 0.6667, 0.3333, 0.1816], ["C", 0.8333, 0.6667, 0.1816], ["C", 0.8333, 0.1667, 0.1816], ["Si", 1.0, 0.5, 0.2236], ["Si", 0.1667, 0.8333, 0.2236], ["Si", 0.0, 0.0, 0.2236], ["Si", 0.1667, 0.3333, 0.2236], ["Si", 0.3333, 0.6667, 0.2236], ["Si", 0.3333, 0.1667, 0.2236], ["Si", 0.5, 0.5, 0.2236], ["Si", 0.6667, 0.8333, 0.2236], ["Si", 0.5, 1.0, 0.2236], ["Si", 0.6667, 0.3333, 0.2236], ["Si", 0.8333, 0.6667, 0.2236], ["Si", 0.8333, 0.1667, 0.2236], ["C", 0.1667, 0.6667, 0.2376], ["C", 0.3333, 0.0, 0.2376], ["C", 0.1667, 0.1667, 0.2376], ["C", 0.3333, 0.5, 0.2376], ["C", 0.5, 0.8333, 0.2376], ["C", 0.5, 0.3333, 0.2376], ["C", 0.6667, 0.6667, 0.2376], ["C", 0.8333, 0.0, 0.2376], ["C", 0.6667, 0.1667, 0.2376], ["C", 0.8333, 0.5, 0.2376], ["C", 0.0, 0.8333, 0.2376], ["C", 0.0, 0.3333, 0.2376], ["H", 0.1667, 0.6667, 0.2614], ["H", 0.3333, 0.0, 0.2614], ["H", 0.1667, 0.1667, 0.2614], ["H", 0.3333, 0.5, 0.2614], ["H", 0.5, 0.8333, 0.2614], ["H", 0.5, 0.3333, 0.2614], ["H", 0.6667, 0.6667, 0.2614], ["H", 0.8333, 0.0, 0.2614], ["H", 0.6667, 0.1667, 0.2614], ["H", 0.8333, 0.5, 0.2614], ["H", 0.0, 0.8333, 0.2614], ["H", 0.0, 0.3333, 0.2614], ["O", 0.0041, 0.9797, 0.9627], ["O", 0.803, 0.4443, 0.8389], ["Y", 0.9448, 0.9721, 0.8725], ["O", 0.6149, 0.4991, 0.703], ["O", 0.9454, 0.3781, 0.7545], ["O", 0.7394, 0.5178, 0.9197], ["Y", 0.9831, 0.3994, 0.8029], ["O", 0.2535, 0.852, 0.851], ["Y", 0.5731, 0.6602, 0.9331], ["O", 0.1701, 0.3323, 0.6437], ["O", 0.6712, 0.8542, 0.6438], ["O", 0.4012, 0.3362, 0.8065], ["O", 0.3039, 0.579, 0.8477], ["Y", 0.2212, 0.5176, 0.6763], ["O", 0.9364, 0.7708, 0.8515], ["O", 0.6233, 0.3158, 0.7677], ["O", 0.4649, 0.009, 0.6439], ["Y", 0.1504, 0.3584, 0.7395], ["O", 0.8672, 0.6903, 0.7643], ["O", 0.1099, 0.8476, 0.7274], ["O", 0.3616, 0.6654, 0.9648], ["O", 0.454, 0.972, 0.7568], ["O", 0.6863, 0.3639, 0.9636], ["Y", 0.618, 0.9906, 0.6742], ["Y", 0.5853, 0.3176, 0.817], ["O", 0.777, 0.1749, 0.8034], ["O", 0.9978, 0.353, 0.8504], ["O", 0.2203, 0.9798, 0.7888], ["O", 0.5009, 0.5323, 0.8897], ["O", 0.2711, 0.3361, 0.6978], ["Y", 0.9692, 0.7854, 0.9296], ["O", 0.0933, 0.6424, 0.7981], ["Y", 0.1688, 0.1611, 0.9346], ["Y", 0.7393, 0.5851, 0.8696], ["Y", 0.7356, 0.9486, 0.8048], ["O", 0.4853, 0.0155, 0.9657], ["O", 0.0245, 0.1855, 0.9029], ["Y", 0.4536, 0.3266, 0.6758], ["O", 0.0163, 0.9983, 0.6442], ["B", 0.411, 0.0698, 0.9484], ["Y", 0.2986, 0.0346, 0.7387], ["O", 0.7571, 0.198, 0.9041], ["O", 0.9404, 0.5802, 0.7015], ["O", 0.3324, 0.2851, 0.8994], ["Y", 0.4865, 0.7795, 0.7447], ["O", 0.5296, 0.3424, 0.8679], ["Y", 0.6695, 0.6988, 0.6761], ["Y", 0.7115, 0.1735, 0.7529], ["Y", 0.7592, 0.201, 0.8567], ["O", 0.8378, 0.6796, 0.6464], ["Y", 0.9244, 0.9177, 0.7456], ["O", 0.6586, 0.3338, 0.6474], ["O", 0.1568, 0.4984, 0.9032], ["O", 0.0574, 0.681, 0.9032], ["B", 0.4586, 0.3867, 0.8863], ["O", 0.1636, 0.8212, 0.9625], ["O", 0.6683, 0.8496, 0.9631], ["O", 0.3454, 0.6786, 0.6447], ["O", 0.3339, 0.1453, 0.6417], ["Y", 0.653, 0.518, 0.7493], ["O", 0.4951, 0.7993, 0.8047], ["O", 0.1433, 0.3176, 0.9626], ["O", 0.5557, 0.7966, 0.6999], ["O", 0.8179, 0.1597, 0.9632], ["O", 0.2431, 0.6009, 0.7282], ["Y", 0.175, 0.1616, 0.7999], ["O", 0.2036, 0.8789, 0.6452], ["Y", 0.4098, 0.5447, 0.8057], ["O", 0.4162, 0.0509, 0.9192], ["O", 0.1156, 0.9792, 0.9034], ["Y", 0.2332, 0.6903, 0.9315], ["Y", 0.8438, 0.3698, 0.679], ["O", 0.808, 0.6304, 0.9654], ["Y", 0.6358, 0.0092, 0.9308], ["O", 0.5035, 0.5083, 0.6456], ["B", 0.3354, 0.0197, 0.6561], ["Y", 0.049, 0.6227, 0.7434], ["Y", 0.3156, 0.0675, 0.8738], ["Y", 0.1063, 0.6209, 0.8616], ["O", 0.507, 0.5953, 0.7611], ["O", 0.4978, 0.4866, 0.9641], ["O", 0.0235, 0.5051, 0.6463], ["Y", 0.9641, 0.3278, 0.9297], ["O", 0.7825, 0.7868, 0.9024], ["O", 0.0174, 0.3286, 0.6976], ["O", 0.5109, 0.1066, 0.8371], ["O", 0.0185, 0.5092, 0.9625], ["O", 0.6167, 0.6417, 0.8348], ["B", 0.7372, 0.4944, 0.9487], ["Y", 0.5253, 0.7443, 0.8631], ["O", 0.9435, 0.9602, 0.7977], ["O", 0.8836, 0.8797, 0.6979], ["Y", 0.02, 0.7935, 0.6796], ["O", 0.8344, 0.1631, 0.6478], ["O", 0.1696, 0.3711, 0.7899], ["Y", 0.9993, 0.7854, 0.8065], ["O", 0.1584, 0.1335, 0.8489], ["O", 0.7368, 0.9751, 0.8548], ["O", 0.1304, 0.1315, 0.7465], ["O", 0.6912, 0.1714, 0.7047], ["Y", 0.0411, 0.1595, 0.6756], ["O", 0.344, 0.0486, 0.6873], ["Y", 0.3712, 0.9139, 0.8087], ["O", 0.7326, 0.9579, 0.755], ["O", 0.349, 0.1417, 0.9632], ["O", 0.4862, 0.7937, 0.9093], ["Y", 0.1846, 0.3556, 0.8714]]}, "structure_after_r2scan": {"lattice_angstrom": [[9.228, 5.328, 0.0], [-9.228, 5.328, 0.0], [0.0, 0.0, 45.042]], "sites_fractional": [["Si", 0.0049, 0.5029, 0.6099], ["Si", 0.172, 0.84, 0.6077], ["Si", 0.003, 0.0, 0.6085], ["Si", 0.1676, 0.3352, 0.6075], ["Si", 0.3364, 0.6715, 0.6089], ["Si", 0.3327, 0.1666, 0.6054], ["Si", 0.4995, 0.5039, 0.6089], ["Si", 0.6686, 0.8398, 0.6079], ["Si", 0.4944, 0.0032, 0.607], ["Si", 0.6654, 0.3357, 0.6107], ["Si", 0.8344, 0.6698, 0.61], ["Si", 0.8346, 0.1674, 0.6102], ["C", 0.1687, 0.6708, 0.5952], ["C", 0.3328, 0.0021, 0.592], ["C", 0.167, 0.1684, 0.5938], ["C", 0.3341, 0.5032, 0.5945], ["C", 0.5009, 0.8385, 0.5944], ["C", 0.5008, 0.3367, 0.595], ["C", 0.6677, 0.67, 0.5953], ["C", 0.837, 0.0037, 0.5948], ["C", 0.667, 0.1688, 0.5961], ["C", 0.8346, 0.5017, 0.5965], ["C", 0.0017, 0.8334, 0.5948], ["C", 0.9994, 0.3344, 0.595], ["Si", 0.1666, 0.6672, 0.553], ["Si", 0.333, 0.9997, 0.5512], ["Si", 0.1663, 0.1669, 0.5522], ["Si", 0.3335, 0.5006, 0.5527], ["Si", 0.5, 0.8342, 0.5525], ["Si", 0.5006, 0.3344, 0.5527], ["Si", 0.6669, 0.6671, 0.553], ["Si", 0.8342, 0.0011, 0.5528], ["Si", 0.6672, 0.1672, 0.5532], ["Si", 0.8335, 0.5001, 0.5536], ["Si", 0.0, 0.8328, 0.5528], ["Si", 0.9993, 0.3331, 0.553], ["C", 0.1667, 0.5, 0.5387], ["C", 0.3333, 0.8333, 0.5387], ["C", 0.1667, 1.0, 0.5387], ["C", 0.3333, 0.3333, 0.5387], ["C", 0.5, 0.6667, 0.5387], ["C", 0.5, 0.1667, 0.5387], ["C", 0.6667, 0.5, 0.5387], ["C", 0.8333, 0.8333, 0.5387], ["C", 0.6667, 1.0, 0.5387], ["C", 0.8333, 0.3333, 0.5387], ["C", 0.0, 0.6667, 0.5387], ["C", 0.0, 0.1667, 0.5387], ["Si", 0.1667, 0.5, 0.4966], ["Si", 0.3333, 0.8333, 0.4966], ["Si", 0.1667, 1.0, 0.4966], ["Si", 0.3333, 0.3333, 0.4966], ["Si", 0.5, 0.6667, 0.4966], ["Si", 0.5, 0.1667, 0.4966], ["Si", 0.6667, 0.5, 0.4966], ["Si", 0.8333, 0.8333, 0.4966], ["Si", 0.6667, 1.0, 0.4966], ["Si", 0.8333, 0.3333, 0.4966], ["Si", 0.0, 0.6667, 0.4966], ["Si", 0.0, 0.1667, 0.4966], ["C", 0.1667, 0.6667, 0.4826], ["C", 0.3333, 0.0, 0.4826], ["C", 0.1667, 0.1667, 0.4826], ["C", 0.3333, 0.5, 0.4826], ["C", 0.5, 0.8333, 0.4826], ["C", 0.5, 0.3333, 0.4826], ["C", 0.6667, 0.6667, 0.4826], ["C", 0.8333, 0.0, 0.4826], ["C", 0.6667, 0.1667, 0.4826], ["C", 0.8333, 0.5, 0.4826], ["C", 0.0, 0.8333, 0.4826], ["C", 0.0, 0.3333, 0.4826], ["Si", 0.1667, 0.6667, 0.4407], ["Si", 0.3333, 0.0, 0.4407], ["Si", 0.1667, 0.1667, 0.4407], ["Si", 0.3333, 0.5, 0.4407], ["Si", 0.5, 0.8333, 0.4407], ["Si", 0.5, 0.3333, 0.4407], ["Si", 0.6667, 0.6667, 0.4407], ["Si", 0.8333, 0.0, 0.4407], ["Si", 0.6667, 0.1667, 0.4407], ["Si", 0.8333, 0.5, 0.4407], ["Si", 0.0, 0.8333, 0.4407], ["Si", 0.0, 0.3333, 0.4407], ["C", 1.0, 0.5, 0.4269], ["C", 0.1667, 0.8333, 0.4269], ["C", 0.0, 0.0, 0.4269], ["C", 0.1667, 0.3333, 0.4269], ["C", 0.3333, 0.6667, 0.4269], ["C", 0.3333, 0.1667, 0.4269], ["C", 0.5, 0.5, 0.4269], ["C", 0.6667, 0.8333, 0.4269], ["C", 0.5, 1.0, 0.4269], ["C", 0.6667, 0.3333, 0.4269], ["C", 0.8333, 0.6667, 0.4269], ["C", 0.8333, 0.1667, 0.4269], ["Si", 1.0, 0.5, 0.3848], ["Si", 0.1667, 0.8333, 0.3848], ["Si", 0.0, 0.0, 0.3848], ["Si", 0.1667, 0.3333, 0.3848], ["Si", 0.3333, 0.6667, 0.3848], ["Si", 0.3333, 0.1667, 0.3848], ["Si", 0.5, 0.5, 0.3848], ["Si", 0.6667, 0.8333, 0.3848], ["Si", 0.5, 1.0, 0.3848], ["Si", 0.6667, 0.3333, 0.3848], ["Si", 0.8333, 0.6667, 0.3848], ["Si", 0.8333, 0.1667, 0.3848], ["C", 0.1667, 0.6667, 0.3708], ["C", 0.3333, 0.0, 0.3708], ["C", 0.1667, 0.1667, 0.3708], ["C", 0.3333, 0.5, 0.3708], ["C", 0.5, 0.8333, 0.3708], ["C", 0.5, 0.3333, 0.3708], ["C", 0.6667, 0.6667, 0.3708], ["C", 0.8333, 0.0, 0.3708], ["C", 0.6667, 0.1667, 0.3708], ["C", 0.8333, 0.5, 0.3708], ["C", 0.0, 0.8333, 0.3708], ["C", 0.0, 0.3333, 0.3708], ["H", 0.1667, 0.6667, 0.3471], ["H", 0.3333, 0.0, 0.3471], ["H", 0.1667, 0.1667, 0.3471], ["H", 0.3333, 0.5, 0.3471], ["H", 0.5, 0.8333, 0.3471], ["H", 0.5, 0.3333, 0.3471], ["H", 0.6667, 0.6667, 0.3471], ["H", 0.8333, 0.0, 0.3471], ["H", 0.6667, 0.1667, 0.3471], ["H", 0.8333, 0.5, 0.3471], ["H", 0.0, 0.8333, 0.3471], ["H", 0.0, 0.3333, 0.3471], ["Si", 0.0043, 0.5002, 0.9987], ["Si", 0.1631, 0.826, 0.9989], ["Si", 0.9973, 0.9922, 0.9986], ["Si", 0.1612, 0.3299, 0.9984], ["Si", 0.3382, 0.663, 0.0002], ["Si", 0.3357, 0.1611, 0.0009], ["Si", 0.4949, 0.493, 0.9996], ["Si", 0.6674, 0.8363, 0.9994], ["Si", 0.4955, 0.9996, 0.0025], ["Si", 0.6705, 0.3367, 0.0003], ["Si", 0.8266, 0.6582, 0.002], ["Si", 0.8304, 0.1632, 0.9993], ["C", 0.1698, 0.6647, 0.0134], ["C", 0.3277, 0.994, 0.0148], ["C", 0.1669, 0.163, 0.0119], ["C", 0.3298, 0.4935, 0.0139], ["C", 0.501, 0.8347, 0.0141], ["C", 0.5004, 0.3295, 0.0138], ["C", 0.6625, 0.6649, 0.0135], ["C", 0.835, 0.9993, 0.0134], ["C", 0.6653, 0.1665, 0.0136], ["C", 0.8364, 0.4982, 0.0146], ["C", 0.9966, 0.8268, 0.0133], ["C", 0.9969, 0.3305, 0.0133], ["Si", 0.1671, 0.6662, 0.0555], ["Si", 0.3317, 0.9984, 0.0564], ["Si", 0.1667, 0.1663, 0.0551], ["Si", 0.3321, 0.4984, 0.0556], ["Si", 0.5002, 0.8335, 0.056], ["Si", 0.4999, 0.3326, 0.0559], ["Si", 0.6656, 0.6668, 0.0557], ["Si", 0.8339, 0.9999, 0.0555], ["Si", 0.6669, 0.1672, 0.0559], ["Si", 0.8344, 0.4995, 0.0561], ["Si", 0.9993, 0.8321, 0.0556], ["Si", 0.9995, 0.3331, 0.0553], ["C", 0.1667, 0.5, 0.0698], ["C", 0.3333, 0.8333, 0.0698], ["C", 0.1667, 1.0, 0.0698], ["C", 0.3333, 0.3333, 0.0698], ["C", 0.5, 0.6667, 0.0698], ["C", 0.5, 0.1667, 0.0698], ["C", 0.6667, 0.5, 0.0698], ["C", 0.8333, 0.8333, 0.0698], ["C", 0.6667, 1.0, 0.0698], ["C", 0.8333, 0.3333, 0.0698], ["C", 0.0, 0.6667, 0.0698], ["C", 0.0, 0.1667, 0.0698], ["Si", 0.1667, 0.5, 0.1118], ["Si", 0.3333, 0.8333, 0.1118], ["Si", 0.1667, 1.0, 0.1118], ["Si", 0.3333, 0.3333, 0.1118], ["Si", 0.5, 0.6667, 0.1118], ["Si", 0.5, 0.1667, 0.1118], ["Si", 0.6667, 0.5, 0.1118], ["Si", 0.8333, 0.8333, 0.1118], ["Si", 0.6667, 1.0, 0.1118], ["Si", 0.8333, 0.3333, 0.1118], ["Si", 0.0, 0.6667, 0.1118], ["Si", 0.0, 0.1667, 0.1118], ["C", 0.1667, 0.6667, 0.1258], ["C", 0.3333, 0.0, 0.1258], ["C", 0.1667, 0.1667, 0.1258], ["C", 0.3333, 0.5, 0.1258], ["C", 0.5, 0.8333, 0.1258], ["C", 0.5, 0.3333, 0.1258], ["C", 0.6667, 0.6667, 0.1258], ["C", 0.8333, 0.0, 0.1258], ["C", 0.6667, 0.1667, 0.1258], ["C", 0.8333, 0.5, 0.1258], ["C", 0.0, 0.8333, 0.1258], ["C", 0.0, 0.3333, 0.1258], ["Si", 0.1667, 0.6667, 0.1677], ["Si", 0.3333, 0.0, 0.1677], ["Si", 0.1667, 0.1667, 0.1677], ["Si", 0.3333, 0.5, 0.1677], ["Si", 0.5, 0.8333, 0.1677], ["Si", 0.5, 0.3333, 0.1677], ["Si", 0.6667, 0.6667, 0.1677], ["Si", 0.8333, 0.0, 0.1677], ["Si", 0.6667, 0.1667, 0.1677], ["Si", 0.8333, 0.5, 0.1677], ["Si", 0.0, 0.8333, 0.1677], ["Si", 0.0, 0.3333, 0.1677], ["C", 1.0, 0.5, 0.1816], ["C", 0.1667, 0.8333, 0.1816], ["C", 0.0, 0.0, 0.1816], ["C", 0.1667, 0.3333, 0.1816], ["C", 0.3333, 0.6667, 0.1816], ["C", 0.3333, 0.1667, 0.1816], ["C", 0.5, 0.5, 0.1816], ["C", 0.6667, 0.8333, 0.1816], ["C", 0.5, 1.0, 0.1816], ["C", 0.6667, 0.3333, 0.1816], ["C", 0.8333, 0.6667, 0.1816], ["C", 0.8333, 0.1667, 0.1816], ["Si", 1.0, 0.5, 0.2236], ["Si", 0.1667, 0.8333, 0.2236], ["Si", 0.0, 0.0, 0.2236], ["Si", 0.1667, 0.3333, 0.2236], ["Si", 0.3333, 0.6667, 0.2236], ["Si", 0.3333, 0.1667, 0.2236], ["Si", 0.5, 0.5, 0.2236], ["Si", 0.6667, 0.8333, 0.2236], ["Si", 0.5, 1.0, 0.2236], ["Si", 0.6667, 0.3333, 0.2236], ["Si", 0.8333, 0.6667, 0.2236], ["Si", 0.8333, 0.1667, 0.2236], ["C", 0.1667, 0.6667, 0.2376], ["C", 0.3333, 0.0, 0.2376], ["C", 0.1667, 0.1667, 0.2376], ["C", 0.3333, 0.5, 0.2376], ["C", 0.5, 0.8333, 0.2376], ["C", 0.5, 0.3333, 0.2376], ["C", 0.6667, 0.6667, 0.2376], ["C", 0.8333, 0.0, 0.2376], ["C", 0.6667, 0.1667, 0.2376], ["C", 0.8333, 0.5, 0.2376], ["C", 0.0, 0.8333, 0.2376], ["C", 0.0, 0.3333, 0.2376], ["H", 0.1667, 0.6667, 0.2614], ["H", 0.3333, 0.0, 0.2614], ["H", 0.1667, 0.1667, 0.2614], ["H", 0.3333, 0.5, 0.2614], ["H", 0.5, 0.8333, 0.2614], ["H", 0.5, 0.3333, 0.2614], ["H", 0.6667, 0.6667, 0.2614], ["H", 0.8333, 0.0, 0.2614], ["H", 0.6667, 0.1667, 0.2614], ["H", 0.8333, 0.5, 0.2614], ["H", 0.0, 0.8333, 0.2614], ["H", 0.0, 0.3333, 0.2614], ["O", 0.9999, 0.9773, 0.9625], ["O", 0.7915, 0.4374, 0.8381], ["Y", 0.9329, 0.968, 0.873], ["O", 0.6123, 0.4959, 0.7033], ["O", 0.9328, 0.3771, 0.7541], ["O", 0.7537, 0.5159, 0.9192], ["Y", 0.97, 0.3968, 0.8025], ["O", 0.233, 0.8484, 0.8484], ["Y", 0.5588, 0.658, 0.9342], ["O", 0.1678, 0.3316, 0.6438], ["O", 0.6678, 0.8522, 0.6439], ["O", 0.3882, 0.3322, 0.8066], ["O", 0.2981, 0.5772, 0.8484], ["Y", 0.2153, 0.5176, 0.6761], ["O", 0.9216, 0.7691, 0.8514], ["O", 0.6077, 0.3086, 0.7677], ["O", 0.4625, 0.0069, 0.6441], ["Y", 0.1437, 0.3594, 0.7391], ["O", 0.8591, 0.6861, 0.7643], ["O", 0.1003, 0.8505, 0.7277], ["O", 0.3609, 0.6633, 0.9646], ["O", 0.4447, 0.9685, 0.7564], ["O", 0.6868, 0.3628, 0.9634], ["Y", 0.616, 0.989, 0.6741], ["Y", 0.5721, 0.3137, 0.8171], ["O", 0.7679, 0.1688, 0.803], ["O", 0.9885, 0.3481, 0.8499], ["O", 0.2134, 0.9798, 0.7883], ["O", 0.4975, 0.528, 0.891], ["O", 0.267, 0.3351, 0.6982], ["Y", 0.9651, 0.7832, 0.9296], ["O", 0.0846, 0.639, 0.7973], ["Y", 0.1639, 0.1587, 0.935], ["Y", 0.7319, 0.5798, 0.8699], ["Y", 0.7264, 0.9432, 0.8042], ["O", 0.4814, 0.0138, 0.9651], ["O", 0.0179, 0.1826, 0.9033], ["Y", 0.4491, 0.325, 0.6757], ["O", 0.0149, 0.998, 0.6444], ["B", 0.4044, 0.0665, 0.9481], ["Y", 0.292, 0.036, 0.7387], ["O", 0.752, 0.1914, 0.9036], ["O", 0.9424, 0.5853, 0.7004], ["O", 0.3221, 0.28, 0.8986], ["Y", 0.4765, 0.7751, 0.7443], ["O", 0.5222, 0.3394, 0.8679], ["Y", 0.6652, 0.6963, 0.6759], ["Y", 0.7007, 0.1687, 0.7526], ["Y", 0.7489, 0.1966, 0.8563], ["O", 0.8362, 0.6804, 0.6465], ["Y", 0.919, 0.9143, 0.7455], ["O", 0.6566, 0.3337, 0.6472], ["O", 0.1477, 0.4945, 0.9029], ["O", 0.0651, 0.6917, 0.9025], ["B", 0.4509, 0.3824, 0.8866], ["O", 0.1607, 0.8203, 0.9624], ["O", 0.6656, 0.8484, 0.9631], ["O", 0.3422, 0.6764, 0.6447], ["O", 0.3325, 0.1437, 0.6419], ["Y", 0.6426, 0.5138, 0.7498], ["O", 0.4854, 0.7945, 0.8039], ["O", 0.1409, 0.3176, 0.9623], ["O", 0.5484, 0.7927, 0.6998], ["O", 0.8138, 0.1571, 0.9631], ["O", 0.2353, 0.6002, 0.7282], ["Y", 0.1632, 0.1592, 0.7993], ["O", 0.2009, 0.8764, 0.6449], ["Y", 0.3978, 0.5413, 0.8057], ["O", 0.4054, 0.0469, 0.9189], ["O", 0.1056, 0.9772, 0.9032], ["Y", 0.2264, 0.6861, 0.9322], ["Y", 0.8391, 0.3719, 0.6789], ["O", 0.8052, 0.6289, 0.9651], ["Y", 0.632, 0.0063, 0.931], ["O", 0.5003, 0.5058, 0.6456], ["B", 0.3315, 0.0165, 0.656], ["Y", 0.0405, 0.6235, 0.7433], ["Y", 0.3013, 0.0604, 0.8734], ["Y", 0.1057, 0.6171, 0.8618], ["O", 0.4951, 0.5897, 0.7609], ["O", 0.4944, 0.483, 0.964], ["O", 0.0197, 0.5026, 0.6462], ["Y", 0.9568, 0.3243, 0.9299], ["O", 0.7702, 0.7816, 0.9024], ["O", 0.0116, 0.3283, 0.6975], ["O", 0.5007, 0.1023, 0.837], ["O", 0.0161, 0.5086, 0.9623], ["O", 0.6038, 0.6301, 0.8348], ["B", 0.7418, 0.4933, 0.9485], ["Y", 0.5224, 0.7389, 0.8637], ["O", 0.9345, 0.9557, 0.797], ["O", 0.8764, 0.8807, 0.6977], ["Y", 0.0187, 0.7999, 0.6792], ["O", 0.8319, 0.1624, 0.6476], ["O", 0.1579, 0.3691, 0.7898], ["Y", 0.9963, 0.786, 0.8073], ["O", 0.1453, 0.128, 0.8485], ["O", 0.7261, 0.9692, 0.8542], ["O", 0.1234, 0.1314, 0.7469], ["O", 0.6854, 0.1706, 0.7045], ["Y", 0.0351, 0.1596, 0.6752], ["O", 0.3354, 0.0422, 0.6874], ["Y", 0.3641, 0.9126, 0.8078], ["O", 0.7235, 0.9543, 0.7547], ["O", 0.3453, 0.1408, 0.963], ["O", 0.4761, 0.7909, 0.9092], ["Y", 0.1733, 0.3482, 0.8713]]}, "definitions": "The barrier for holes is the channel's valence edge less the insulator's, and that for electrons is the insulator's conduction edge less the channel's. By our own rule, the glass's valence edge passes over one filled level for every 20 anions, which in oxides usually puts it 0.2 to 0.7 eV under the highest, and with nitrogen can put it further. Its conduction edge passes over up to as many empty levels that are spread over fewer than ten atoms.", "run_times": ["r²SCAN and HSE06 on the channel's crystal (8 atoms): 8 s on 16 vCPUs (Intel Xeon).", "melt, quench and vibrations of the glass with PET-MAD, 6 runs (100 atoms): 1,810 to 1,949 s each on 4 vCPUs (AMD EPYC).", "r²SCAN relaxation of the glass in the DFT code, 6 runs (100 atoms): 137 to 576 s each on 16 vCPUs (Intel Xeon).", "levels of the glass in the DFT code, once with HSE06 and twice with dielectric-dependent PBE0, 6 runs (100 atoms): 255 to 721 s each on 16 vCPUs (Intel Xeon).", "melt and quench of the insulator on the channel with PET-MAD, 10 runs (275 atoms): 1,012 to 1,411 s each on 16 vCPUs (AMD EPYC, Intel Xeon).", "r²SCAN relaxation of the stack in the DFT code, 10 runs (371 atoms): 254 to 728 s each on 16 vCPUs (Intel Xeon)."]}